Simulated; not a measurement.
{"formula": "LaWO4Cl", "space_group": "Pnma", "property": "elastic stiffness", "method": {"name": "r²SCAN, from the stresses under strains of about 1% with the atoms relaxed, at 0 K", "program": "dft", "known_error": "In our tests of r²SCAN on semiconductors and insulators without moments, the bulk modulus was typically 6% from the measured one (167 crystals), and the shear modulus 4%, mostly too high (57)."}, "notes": ["The constants are the independent ones, in Voigt's notation, with x along a and y in the plane of a and b.", "The first three moduli are a polycrystal's, as Hill's means of Reuss's and Voigt's bounds, and they give the sound speeds and the Debye temperature. The hydrostatic bulk modulus is a single crystal's, in the limit of zero pressure. The minimum conductivity is Cahill's estimate of what vibrations alone would carry in the same solid fully disordered, at high temperature, and isn't the crystal's.", "An elastically stable crystal can still have unstable vibrations.", "The values leave out spin–orbit coupling.", "The remaining notes are on the crystal's structure and ground state.", "A real form can lie above another if it is made at high pressure or temperature. DFT can also misrank two forms, as r²SCAN puts rutile above anatase, and hcp Co above bcc.", "In a wide-gap oxide of Ti, V, Nb, Ta, Mo or W, the gap in r²SCAN is typically 0 to 15% below the measured edge of absorption, by our tests."], "caution": "Some of these results are doubtful; see the notes after them.", "structure": {"cell": {"a": 19.218, "b": 5.809, "c": 4.014}, "sites": [["La", "4c", 0.1025, 0.25, 0.2472], ["W", "4c", 0.3193, 0.25, 0.1816], ["O", "4c", 0.2285, 0.25, 0.257], ["O", "4c", 0.3233, 0.25, 0.7399], ["O", "8d", 0.1341, 0.0176, 0.7516], ["Cl", "4c", 0.4845, 0.25, 0.7523]], "relaxed_in": "r²SCAN", "starting_structure": "a calculated one from the Materials Project"}, "values": {"bulk_modulus_GPa": 75.7, "shear_modulus_GPa": 25.3, "young_modulus_GPa": 68.3, "poisson_ratio": 0.35, "elastically_stable": true, "elastic_constants_GPa": {"C11": 140, "C12": 30.4, "C13": 49.1, "C22": 105, "C23": 68.5, "C33": 164, "C44": 61.2, "C55": 32.4, "C66": 3.8}, "density_g_per_cm3": 6.26, "hydrostatic_bulk_modulus_GPa": 73.1, "bulk_modulus_bounds_GPa": [73.1, 78.4], "shear_modulus_bounds_GPa": [13.7, 36.9], "bulk_over_shear_modulus": 2.99, "young_moduli_along_x_y_z_GPa": [124, 75.6, 113], "linear_compressibilities_along_x_y_z_per_TPa": [5.04, 6.98, 1.67], "longitudinal_sound_speed_km_per_s": 4.18, "transverse_sound_speed_km_per_s": 2.01, "mean_sound_speed_km_per_s": 2.26, "debye_temperature_K": 267, "minimum_lattice_thermal_conductivity_W_per_m_K": 0.72}, "ground_state": {"method": "r²SCAN", "program": "dft", "energy_above_hull_meV_per_atom": 11, "magnetic_order": "none"}, "notes_on_the_results": {"notes": ["The crystal is so anisotropic that its polycrystal's shear modulus, and what follows from that, is only a rough guide.", "The remaining notes are on the crystal's structure and ground state.", "The crystal lies 11 meV per atom above another structure of this formula, one built by analogy with a form of LaMoO₄Cl, in space group P2_1/c."]}, "run_times": {"this_property": ["r²SCAN relaxation in a fixed cell for the elastic constants, 5 runs (28 atoms, 48 k-points): from 32 s (3 steps) to 6.8 min (11 steps) on 4 vCPUs, summing to 12 min.", "r²SCAN relaxation in a fixed cell for the elastic constants, 2 runs (28 atoms, 48 k-points): 23 s (6 steps) and 30 s (7 steps) on 16 vCPUs (AMD EPYC).", "Together these used 63 vCPU-minutes."]}}